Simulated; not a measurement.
{"formula": "AgTaO3", "space_group": "R-3", "property": "orbital make-up of the electronic states", "method": {"name": "r²SCAN, with Löwdin's projections of the states", "program": "our DFT code", "known_error": "In our tests on 61 crystals, our DFT code and VASP agreed within 0.05 eV on a centre and 1 point on a share nine times in ten, but another choice of orbitals often changes a share by 10 to 60% of itself, and typically moves a centre by 0.1 eV, or by 0.3 for an early metal's d and 0.7 for a metal's p."}, "notes": ["Our DFT code projects the states on free atoms' orbitals, made orthogonal by Löwdin's method, and our own script averages over energy, so counts and shares are approximate.", "A shell's centre is the mean energy of the middle 80% of its filled states, over all its element's atoms, and its marks are the means around their 10% and 90% points. Its count includes its share of the bonds, so a formally empty shell has one too.", "What a shell has below the lowest energy that is counted, as in the 2s bands of N, O and F, is left out, so its count can be short.", "Energies are from the valence-band top, and states are counted down to −12 eV. A shell may have gaps between its marks, so its centre is a mean and needn't be a level. Weight in a distant band can pull a mark far out, and the centre too.", "The shares of the highest filled and the lowest empty state are means over any states that are degenerate with them. Those within 0.3 eV can differ, since a flatter band nearby can outweigh that state.", "These states are calculated without spin–orbit coupling, which would split Ta 5d.", "The remaining notes are on the crystal's structure and ground state.", "r²SCAN puts Cu's and Ag's filled d levels too high, so such a compound's gap is typically 0.8 to 1.5 eV too narrow, and can close."], "caution": "Some of these results are doubtful; see the notes after them.", "values": {"filled_shells": {"Ag 4d": {"electrons_per_atom": 9.9, "centre_eV": -1.26, "lower_mark_eV": -3.2, "upper_mark_eV": -0.3}, "Ta 5d": {"electrons_per_atom": 2.3, "centre_eV": -4.64, "lower_mark_eV": -5.7, "upper_mark_eV": -1.8}, "O 2p": {"electrons_per_atom": 4.9, "centre_eV": -3.41, "lower_mark_eV": -5.5, "upper_mark_eV": -1.2}}, "shares_within_0.3_eV_of_the_valence_band_top_percent": {"Ag 4d": 62, "O 2p": 33, "Ta 5d": 3, "the rest": 3}, "shares_within_0.3_eV_of_the_conduction_band_bottom_percent": {"Ta 5d": 21, "O 2p": 7, "Ag 4d": 1, "the rest": 71}, "shares_of_the_highest_filled_state_percent": {"Ag 4d": 60, "O 2p": 36, "Ta 5d": 2, "the rest": 3}, "shares_of_the_lowest_empty_state_percent": {"Ta 5d": 8, "O 2p": 6, "Ag 4d": 1, "the rest": 86}}, "structure": {"cell": {"a": 5.355, "c": 16.424}, "sites": [["Ag", "6c", 0, 0, 0.1397], ["Ta", "6c", 0, 0, 0.3454], ["O", "18f", 0.0099, 0.3972, 0.9323]], "relaxed_in": "r²SCAN", "starting_structure": "a calculated one from the Open Quantum Materials Database"}, "ground_state": {"method": "r²SCAN", "program": "our DFT code", "energy_above_hull_meV_per_atom": 23, "magnetic_order": "none"}, "notes_on_the_results": {"notes": ["The rest of the states lies in shells that aren't named, such as most elements' outer s, or in no orbital, as between the atoms. At the conduction-band bottom it is so large that the named shells are a poor description. Most metals' empty p shells aren't projected on, so their neighbours' counts and shares take in part of that weight.", "The remaining notes are on the crystal's structure and ground state.", "The crystal lies 23 meV per atom above another structure of this formula, one from the Materials Project in space group R-3c."]}, "run_times": {"this_property": ["Our DFT code, r²SCAN single point with density of states (10 atoms, 6×6×6 k-mesh, 13×13×13 k-mesh for the density of states): 10 s on 16 vCPUs (AMD EPYC)."]}}